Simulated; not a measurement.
{"formula": "Eu2Ti2O7", "space_group": "Fd-3m", "property": "band gap", "method": {"name": "HSE06, without phonons or spin–orbit coupling", "program": "dft", "known_error": "We have no test on trivalent europium, whose empty 4f level may set the gap, and in our tests on three chalcogenides of divalent europium, whose gaps start from 4f levels, HSE06 was 1 to 1.5 eV narrower than the measured gap."}, "notes": ["HSE06 with spin–orbit coupling isn't set up here for magnets.", "Spin–orbit coupling, which is left out, splits a partly filled f shell, and may change this gap markedly.", "The remaining notes are on the crystal's structure and ground state.", "r²SCAN puts Eu's filled 4f levels too high, which narrows the gap of a compound of divalent Eu or closes it, and its volume can be 5% too small. It also binds trivalent Eu too weakly, by about 0.6 eV for each Eu atom beyond its usual error, in our test against measurement.", "r²SCAN can choose the wrong magnetic order, or give one to a crystal that really has none."], "caution": "The crystal's structure or ground state is in some doubt; see the notes after the results.", "values": {"band_gap_eV": 3.14, "gap_type": "direct", "valence_top_at": "Γ", "conduction_bottom_at": "Γ", "least_direct_gap_eV": 3.14, "band_gap_with_spin_orbit_eV": null}, "structure": {"origin_choice": 2, "cell": {"a": 10.201}, "sites": [["Eu", "16c", 0, 0, 0], ["Ti", "16d", 0.5, 0.5, 0.5], ["O", "8a", 0.125, 0.125, 0.125], ["O", "48f", 0.4234, 0.125, 0.125]], "relaxed_in": "r²SCAN", "starting_structure": "a measured one from the Crystallography Open Database"}, "ground_state": {"method": "r²SCAN", "program": "dft", "energy_above_hull_meV_per_atom": 0, "band_gap_eV": 0.44, "magnetic_order": "ferromagnetic"}, "notes_on_the_results": {"notes": ["Both edges belong to the majority spin.", "The remaining notes are on the crystal's structure and ground state.", "Its Eu has a moment of about 6 μB, which marks it as trivalent, or nearly so. The real trivalent ion has no moment in its ground state, since its orbital moment, which is left out here, cancels its spin. r²SCAN also puts its one empty majority-spin 4f level at or just above the Fermi level, which closes any real gap or makes it far too narrow."]}, "run_times": {"this_property": ["HSE06 single point with band energies (22 atoms, 3×3×3 k-mesh, bands at 3 k-points, spin-polarised): 54 s on 16 vCPUs (AMD EPYC)."]}}